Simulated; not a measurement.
{"step": "SiC* → C* + Si*", "face": "Mo₃Si(110)", "about": "Part of a survey of atoms and small clusters of C, B, Si and P, some with N or O, which a precursor or co-reactant might leave in the thermal atomic layer deposition of Mo3Si on itself. The slab was cut from the crystal at rev-vdW-DF2's lattice (a = 4.891 Å), and is 6.7 Å thick, with its lowest 44% of atoms held and Si outermost. In rev-vdW-DF2 it had the lowest surface energy of 15 endings of 5 low-index faces that aren't polar, each in its smallest cell, at chemical potentials midway between those of the film's equilibria with its two neighbouring solids. In rev-vdW-DF2's tests of this slab with Cl, CO and an adatom, a finer k-mesh than the energies' moved an energy of adsorption by up to 0.008 eV (0.5%), a wider cell (where the site was the same) by 0.005 eV (0.3%), and more held layers by 0.05 eV (3.1%), where the percentages are of those energies' mean size.", "method": "Plane-wave PAW DFT in our DFT code. rev-vdW-DF2 made the structures and vibrations, from starts that learned potentials proposed, and r²SCAN+rVV10, optB88-vdW and RPBE are single points on those structures. optB88-vdW is close kin to rev-vdW-DF2, so their agreement shows little, and RPBE has no dispersion, so it binds large fragments too weakly. A star marks what is adsorbed. Each fragment is alone in its cell on a clean face, where a film that grows is crowded and rough. Energies are electronic, with no zero-point energy unless they say so. The slab is Mo48Si24, with its lowest 32 atoms held, in a cell of 1.35 nm² by 22.5 Å, with a dipole correction. Its k-mesh is 2×2 shifted for structures and 3×3 shifted for energies, which are extrapolated from a Gaussian smearing of 0.2 eV. Each energy had a search for lower electronic states. rev-vdW-DF2's also tested for a magnet, and the other methods have spin only where it found one. Wavenumbers are with the slab held still, so by the reduced mass the stretch of a bond to one of its atoms is too low, by up to about half where that atom is much the lighter. Reactants and products are each at their lowest found, and apart, from runs that aren't among those timed here. Atoms count as bonded within 1.22 times the sum of their covalent radii plus 0.1 Å, and hollows of different stacking aren't told apart.", "search": "The learned potential PET-MAD began 18 scans and 40 guesses with the bonds half made, and refined the lowest, which it also tried at 24 other places. Another learned potential climbed from 32 copies of the lowest tops. DFT tried 3 of the lowest paths, and a lower one may exist. Moves between sites and conformers are taken to be faster than the step. One calculator jumped between all these structures, which is the likely cause of any warning on its trajectory's energy.", "known_errors": ["Against 15 barriers of small molecules on Ru, Rh, Ir and NiAl, derived from measurements (three are those of functionals that match molecular beams, one of them RPBE), the mean absolute error was 0.41 eV (46% of the mean size) in rev-vdW-DF2, 0.50 (55%) in r²SCAN+rVV10, 0.35 (39%) in optB88-vdW and 0.16 (18%) in RPBE. On average rev-vdW-DF2 put the 7 from the gas 0.56 eV (77%) too low, the 5 splittings on the surface 0.29 eV (31%) too low and the 3 recombinations 0.28 eV (22%) too high. In rev-vdW-DF2, 29 differences between them of over 0.2 eV (0.87 on average) were 58% off, and 86% had the right sign. So rev-vdW-DF2 missed our pass mark (0.2 eV and 25%, with differences under 50% off and 85% right in sign). RPBE met it. Trends between faces are barely tested. No measured case had a halogen, a precursor or a large ligand, or was on Mo or a silicide.", "No measured case had B, Si, P, a bare cluster or a C–C scission, and the error in an energy of formation grows with each atom.", "A random 162 steps were searched again on PET-MAD alone, about three times as hard and from another seed. In rev-vdW-DF2 its top was over 0.1 eV lower (about 14% of a typical barrier) in 24, and that much higher in 11. Only 10 of the lower ones were converged saddles that lead to the products, and those were at most 0.5 eV lower.", "As a test of the program alone, VASP made r²SCAN+rVV10 single points on the same structures for 1099 steps of smaller fragments without spin. Its barriers differed from our DFT code's by a mean 0.004 eV (0.6% of their mean size), and by at most 0.03."], "outcome": "The top is a saddle that was converged on DFT's forces, with a negative curvature along its mode. DFT relaxations from its two sides gave the structures before and after it. Those could stop at 0.05 eV/Å, so either may be a shelf and no true minimum.", "top_above_the_reactants_eV": {"rev-vdW-DF2": 0.87, "r²SCAN+rVV10": 0.95, "optB88-vdW": 0.9, "RPBE": 0.85, "range": "0.10 eV, 11% of their mean size (0.08 eV without RPBE)"}, "reaction_energy_eV": {"rev-vdW-DF2": 0.44, "r²SCAN+rVV10": 0.49, "optB88-vdW": 0.51, "RPBE": 0.43, "range": "0.08 eV, 17% of their mean size (0.07 eV without RPBE)", "signs": "agree"}, "rates": {"about": "By transition-state theory, at kT/h over the highest in free energy of the top and the two sides, with no tunnelling, diffusion or count of equivalent paths. Where two fragments meet, a constant is per site, and is to be multiplied by both coverages. The adsorbate's atoms vibrate harmonically on a rigid slab, with imaginary modes and those under 50 cm⁻¹ raised to that, which understates the entropy of what is loosely bound.", "°C": [200, 300, 400], "forward": {"rev-vdW-DF2_zero_point_change_to_the_top_eV": -0.03, "rev-vdW-DF2_prefactor_over_the_top_at_300_°C_per_s": "5.4e+12", "log10_rate_constant_per_s": {"rev-vdW-DF2": [3.8, 5.4, 6.5], "r²SCAN+rVV10": [2.9, 4.6, 5.9], "optB88-vdW": [3.4, 5.1, 6.2], "RPBE": [4.0, 5.5, 6.6], "range": [1.1, 0.9, 0.7], "range_without_RPBE": [0.9, 0.8, 0.6]}}, "backward": {"rev-vdW-DF2_zero_point_change_to_the_top_eV": -0.01, "rev-vdW-DF2_prefactor_over_the_top_at_300_°C_per_s": "2.8e+12", "log10_rate_constant_per_s": {"rev-vdW-DF2": [8.0, 8.8, 9.3], "r²SCAN+rVV10": [7.6, 8.4, 9.0], "optB88-vdW": [8.3, 9.1, 9.6], "RPBE": [8.1, 8.8, 9.4], "range": [0.7, 0.7, 0.6], "range_without_RPBE": [0.7, 0.7, 0.6]}}}, "in_rev-vdW-DF2": {"apart": {"SiC*": "C to 2 Mo and 1 Si; Si to 3 Mo and 2 Si", "C*": "C to 3 Mo and 1 Si", "Si*": "Si to 3 Mo and 1 Si"}, "along_the_path": {"before": {"eV_against_the_top_on_the_structures_mesh": -0.72, "parting_C1–Si2_Å": 1.95, "bonded": "C to 3 Mo and 1 Si; Si to 3 Mo and 2 Si"}, "top": {"eV_against_the_top_on_the_structures_mesh": 0.0, "parting_C1–Si2_Å": 3.76, "bonded": "C to 3 Mo and 1 Si; Si to 2 Mo and 2 Si"}, "after": {"eV_against_the_top_on_the_structures_mesh": -0.39, "parting_C1–Si2_Å": 4.67, "bonded": "C to 3 Mo and 1 Si; Si to 3 Mo and 2 Si"}}, "at_the_top": {"bonds_to_the_slab_Å": {"C1–Si(s)": [1.9], "C1–Mo(s)": [2.03, 2.2, 2.21], "Si2–Si(s)": [2.38, 2.38], "Si2–Mo(s)": [2.64, 3.17]}, "bader_charge_e": -1.56, "bader_charges_e": {"C1": -1.45, "Si2": -0.11}, "work_function_eV": {"clean": 4.7, "with_it": 4.84}, "d_band_centre_of_the_bonded_atoms_when_clean_eV": -0.35, "largest_move_of_a_slab_atom_Å": 0.29, "wavenumbers_cm-1": "115i 229 283 305 449 625", "structure_Å": "C1 0.00 0.00 0.15; Si2 -3.18 1.81 1.01; Mo(s) 0.85 -1.01 -1.62; Mo(s) -1.21 0.43 -1.63; Mo(s) 1.13 1.57 -0.46; Si(s) -1.10 -1.55 0.14; Mo(s) -3.19 1.84 -1.62; Mo(s) -3.62 -0.90 -0.58; Si(s) -1.17 2.67 0.09; Si(s) -5.25 1.11 0.06"}}, "run_times": ["a search for a fragment's poses with the learned potential PET-MAD (74 atoms): 119 s on 16 vCPUs (AMD EPYC).", "a search for a step's saddles with the learned potential PET-MAD (74 atoms): 315 s on 16 vCPUs (AMD EPYC).", "rev-vdW-DF2 search for a saddle and its ends in our DFT code, with the learned potential PET-MAD choosing the steps, 2 runs (74 atoms): 353 to 776 s each on 16 vCPUs (AMD EPYC, Intel Xeon).", "rev-vdW-DF2 relaxation of a slab in our DFT code (72 atoms): 31 s on 16 vCPUs (AMD EPYC).", "rev-vdW-DF2 single point on a slab in our DFT code, with a search for lower electronic states, 3 runs (72 to 74 atoms): 19 to 505 s each on 16 vCPUs (AMD EPYC, Intel Xeon).", "r²SCAN+rVV10 single point on a slab in our DFT code, with a search for lower electronic states, 2 runs (72 to 74 atoms): 95 to 146 s each on 16 vCPUs (AMD EPYC).", "optB88-vdW single point on a slab in our DFT code, with a search for lower electronic states, 2 runs (72 to 74 atoms): 30 to 68 s each on 16 vCPUs (AMD EPYC).", "RPBE single point on a slab in our DFT code, with a search for lower electronic states, 2 runs (72 to 74 atoms): 39 to 49 s each on 16 vCPUs (AMD EPYC).", "searches for saddles and their ends with a learned potential, and not DFT (74 atoms): 16 s on one shared H100.", "rev-vdW-DF2 force constants of an adsorbate by finite differences in our DFT code (74 atoms): 238 s on 16 vCPUs (AMD EPYC)."]}